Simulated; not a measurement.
{"defect": "a vacancy of Se", "passivant": "Cl", "place": "1.6 Å into the monolayer WSe₂ from interface 1, monolayer WSe₂ under amorphous HfO₂", "stack": "amorphous HfO₂ on monolayer WSe₂", "series": ["the passivants of one Se vacancy (at Se7, a vacancy of Se) in a stack of amorphous HfO₂ on monolayer WSe₂, by the passivant"], "model": "The clean cell has 210 atoms and is 13.2 × 11.4 Å in the plane. It repeats 6 Å of monolayer WSe₂ and 14 Å of amorphous HfO₂, with no vacuum. The periodic stack alternates unstrained monolayer WSe₂ with amorphous HfO₂, whose outermost O atoms are 12 Å apart, across van der Waals gaps. Two Se atoms have weak bonds, of 3.2 and 3.3 Å, to exposed Hf. The oxide's faces have 2.7 hydroxyl groups per nm². The oxide was melted and quenched alone, between flat walls, on the learned potential NEP89, and then annealed on the learned potential PET-MAD, while a restraint kept the film from polarising along the normal. This one was chosen from 8 that r²SCAN+rVV10 relaxed, by their energies, gaps, built-in fields and odd coordinations. r²SCAN+rVV10 aged it by keeping whichever of 126 local disturbances lowered it, and relaxed its atoms and its period. It is one model of many possible local structures.", "method": "Plane-wave PAW DFT in our DFT code, with waves that fade out about a cutoff of 510 eV and end at 561, the one k-point (¼, ¼, ¼) and 0.01 eV of Gaussian smearing. The meta-GGA r²SCAN and the screened hybrid HSE06 each relaxed all the atoms, at a fixed lattice. In this stack r²SCAN has rVV10 and HSE06 has D3(BJ), and the others have no dispersion. In the model that corrects for periodic images, the sheet has its bulk crystal's permittivities over one layer's spacing, and a further 0.6 Å of vacuum, with smoothed edges, parts it from the insulator on each side. That width was fitted to the far atoms' potentials in 58 charged states of such stacks with glasses, and in five with h-BN. The learned potential PET-MAD, which knows no charge, relaxed 48 starts of the bare defect and 44 with the passivant, and proposed their forms. Rough neutral single points, and then the relaxed states' orbitals, suggested which charges could be stable with the Fermi level between about -0.3 and 2.0 eV on HSE06's scale below. No charge past ±4 was tried, nor past ±2 in a cell that differs from the clean one only by an O atom or an added H. r²SCAN relaxed the likeliest forms, and any that were built by rule, with the charge +2, +1, 0, −1, −2, −3 or −4 when bare and +1, 0, −1, −2, −3 or −4 with the passivant. In each charge that the bare defect or the passivated one held, it also relaxed any new form among the lowest two that another learned potential found from those forms and 32 or more distortions. For the bare and the passivated defect that search had two rounds, whose starts and forms are counted together, repeats included. The second had more and other distortions, and handed up to twice as many forms to r²SCAN. HSE06 relaxed the lowest of them, and further starts. Each charge's lowest state was then solved again with a free spin and a search for lower electronic states. A charge counts only if it stays at the defect, and its periodic images are removed by this study's own solution of Komsa and Pasquarello's model for layered dielectrics. The single points are only of the charges that HSE06 holds. So small a cell can't show a shallow level. A layer's band edges are calculated apart, in the same functional on a k-mesh, and lined up by the potential at its inner atoms. They are the bulk material's, and lack a thin layer's confinement, though a monolayer's are those of the lone sheet. A crystal's have r²SCAN's shift from spin–orbit coupling, which nothing else has, and a glass's lie in the tails of its bands. No energy has vibrations or temperature.", "known_errors": "Against 10 measured activation energies of H₂'s reaction with dangling bonds and of the H's loss, with zero-point terms, HSE06 was 0.35 eV off on average (16% of their size). That missed our marks, but beat predicting no change between like cases. The others' mean misses were: HISS 0.36 eV (17%), r²SCAN 0.39 eV (18%). At the Si and Ge of a channel, its barriers counted from H₂ in the gas were on average 0.33 eV too low (21%), and its energies to free an H atom 0.48 eV too high (18%). Some of the measured barriers count from H₂ dissolved in the oxide, which could move that first error by 0.1 eV (6%) either way. Those are all in Si, SiGe, SiC or SiO₂, and no other material's, passivant's or step's energy was checked. r²SCAN's anharmonic X–H stretches were on average 2.6% from 12 measured ones, some of them on free surfaces. That failed our check, as it did no better between like cases than predicting no change. Against 10 measured levels of dangling bonds at Si and SiC under SiO₂, HSE06 was 0.58 eV off on average (28% of the gap). That failed our check, as it did no better between like cases than predicting no change. On Si its +1/0 levels were on average 0.31 eV too low (28%), and its 0/−1 levels 0.13 eV too high (12%). On SiC those of a C adatom over a second-layer C, which may not be the measured centre, were 2.01 eV too high (62%). Against 46 measured levels of main-group defects in bulk crystals, placed in the middle of such stacks' channels, HSE06 gave a value for 43, and was 0.13 eV off on average (7% of the gap). That missed our marks, but beat predicting no change between like cases. Against 24 measured levels of transition metals placed likewise, HSE06 was 0.18 eV off on average (13% of the gap). That passed our check. Against 9 measured levels in insulators, which are less surely assigned, HSE06 gave a value for 7, and was 0.54 eV off on average (8% of the insulator's calculated gap), mostly too low. That missed our marks, but beat predicting no change between like cases. Against 36 measured valence offsets at insulators, HSE06 was 0.73 eV off on average (36% of their size), mostly too low. That missed our marks, but beat predicting no change between like cases. HSE06's isotropic hyperfine couplings were a median of 22% from 9 measured ones. That missed our marks, but beat predicting no change between like cases. A 4×4 k-mesh moved r²SCAN's formation energies of seven defects by up to 0.03 eV (about 1%) in a stack on Si that is 12 Å wide, and a Si vacancy's by 0.18 eV (about 5%) in one of 11 Å. The search for forms had one round unless the method says two, and it can miss a lower one, above all in a glass. After one round, a harder search put some charge over 0.1 eV lower in r²SCAN in 18 of 70 random defects, by 0.55 eV on average (19% of those formation energies) and up to 1.3. After two, a third round did so in 8 of 50 others, by 0.47 eV on average (23% of those formation energies) and up to 1.0. A state with fewer than two unpaired electrons had our DFT code's light search for lower electronic states, and its standard one lowered none of 180 such states. In 139 defects, VASP's r²SCAN levels on the same structures differed by 0.02 eV on average (0.8% of the first layer's HSE06 gap). In 73 cases drawn at random, a wider search from another seed found a passivated form over 0.1 eV lower in r²SCAN for 21, by up to 3.44 eV (74% of its binding energy). In 69 cases, VASP's r²SCAN binding energy on the same structures differed by 0.03 eV on average (0.5%).", "notes": ["With the passivant: In charge −1 it lies 0.4 Å into the monolayer WSe₂ from interface 1, monolayer WSe₂ under amorphous HfO₂.", "With the passivant: In charge −2 it lies 0.4 Å into the monolayer WSe₂ from interface 1, monolayer WSe₂ under amorphous HfO₂.", "With the passivant: In charge −3 it lies 0.3 Å into the monolayer WSe₂ from interface 1, monolayer WSe₂ under amorphous HfO₂.", "With the passivant: At a level outside the gap of monolayer WSe₂, one of the two charges would in time give its carrier to those bands. It stays at the defect here, since this thin cell's gap is wider or its own atoms hold it."], "conventions": "Edges, levels and orbitals count from each functional's own valence edge of monolayer WSe₂, where that layer comes nearest to the bare defect. A built-in field makes that edge vary with depth, which moves any energy that changes the charge. A binding energy is what it takes to remove the passivant, and a reaction energy is negative where passivation gives energy off. An energy at an edge or at mid-gap has the Fermi level there in monolayer WSe₂, and each defect in its lowest held charge. Atoms keep their numbers in the clean stack, added ones follow those, and z runs across the layers. Each near atom is at its periodic image nearest the defect, so a bond may cross the cell's edge. An IAO charge is an atom's charge in our DFT code's intrinsic atomic orbitals.", "band_edges_eV": {"HSE06": {"monolayer WSe₂": {"valence": 0.0, "conduction": 1.75}, "amorphous HfO₂": {"valence": -2.36, "conduction": 3.2}}, "HISS": {"monolayer WSe₂": {"valence": 0.0, "conduction": 1.82}, "amorphous HfO₂": {"valence": -2.9, "conduction": 3.46}}, "TASK": {"monolayer WSe₂": {"valence": 0.0, "conduction": 1.49}, "amorphous HfO₂": {"valence": -1.86, "conduction": 3.45}}, "r²SCAN": {"monolayer WSe₂": {"valence": 0.0, "conduction": 1.41}, "amorphous HfO₂": {"valence": -1.8, "conduction": 2.61}}}, "binding_energy_eV": {"against a free Cl atom": {"with both in charge 0": {"HSE06": 3.54, "HISS": 3.01, "r²SCAN": 3.31}, "with both in charge −1": {"HSE06": 3.8, "HISS": 3.06, "r²SCAN": 3.82}, "with both in charge −2": {"HSE06": 4.25, "HISS": 3.66, "r²SCAN": 4.22}, "at the valence edge": {"HSE06": 4.78, "HISS": 4.16, "r²SCAN": 4.36}, "at mid-gap": {"HSE06": 3.9, "HISS": 3.25, "r²SCAN": 3.65}, "at the conduction edge": {"HSE06": 4.25, "HISS": 3.66, "r²SCAN": 4.17}}}, "reaction_energy_at_mid-gap_eV": {"exchanging atoms with Cl₂ molecules": {"HSE06": -2.59, "HISS": -2.05, "r²SCAN": -2.34}, "from HCl, giving off 1/2 H₂": {"HSE06": -1.61, "HISS": -1.03, "r²SCAN": -1.38}}, "effect on the gap of monolayer WSe₂": {"bare, it has a deep level in the gap; with the passivant, it has a deep level in the gap": ["HSE06", "HISS", "TASK", "r²SCAN"]}, "lowest_held_charges_as_the_Fermi_level_rises_through_that_gap": {"bare": {"HSE06": ["0", "−1", "−2"], "HISS": ["0", "−1", "−2"], "TASK": ["0", "−1"], "r²SCAN": ["0", "−1"]}, "passivated": {"HSE06": ["+1", "−1", "−2"], "HISS": ["+1", "−1", "−2"], "TASK": ["+1", "−1", "−2"], "r²SCAN": ["+1", "−1", "−2"]}}, "charge_transition_levels_eV": {"bare": {"0/−1": {"HSE06": 1.13, "HISS": 1.04, "TASK": 1.14, "r²SCAN": 0.98}, "−1/−2": {"HSE06": 1.66, "HISS": 1.73, "TASK": 1.68, "r²SCAN": 1.46}}, "passivated": {"+1/0, which are never the lowest together in HSE06": {"HSE06": 1.24, "HISS": 1.15, "TASK": 1.12, "r²SCAN": 1.05}, "+1/−1": {"HSE06": 1.05, "HISS": 1.07, "TASK": 1.07, "r²SCAN": 0.76}, "0/−1, which are never the lowest together in HSE06": {"HSE06": 0.86, "HISS": 0.99, "TASK": 1.02, "r²SCAN": 0.47}, "−1/−2": {"HSE06": 1.21, "HISS": 1.13, "TASK": 1.27, "r²SCAN": 1.06}, "−2/−3": {"HSE06": 1.77, "HISS": 1.83, "TASK": 1.83, "r²SCAN": 1.54}}}, "agreement_of_the_functionals": {"spread_of_the_binding_energy_at_mid-gap": "0.65 eV, or 17% of HSE06's binding energy", "all_give_the_reaction_with_the_elements_one_sign": true}, "bare_at_mid-gap_in_HSE06": [{"charge": "0", "net_spin_moment_mu_B": 0, "atoms": [{"atom": "W20", "bonds_angstrom": {"Se8": 2.473, "Se11": 2.5, "Se21": 2.517, "Se22": 2.524, "Se10": 2.531, "W17": 3.091, "W6": 3.106}, "iao_charge": 0.28, "iao_charge_in_the_clean_stack": 0.31}, {"atom": "W17", "bonds_angstrom": {"Se8": 2.486, "Se40": 2.505, "Se19": 2.519, "Se18": 2.525, "Se39": 2.53, "W20": 3.091, "W6": 3.11}, "iao_charge": 0.28, "iao_charge_in_the_clean_stack": 0.31}, {"atom": "W6", "bonds_angstrom": {"Se8": 2.495, "Se28": 2.496, "Se3": 2.514, "Se27": 2.528, "Se2": 2.529, "W20": 3.106, "W17": 3.11}, "iao_charge": 0.3, "iao_charge_in_the_clean_stack": 0.32}, {"atom": "Hf54", "bonds_angstrom": {"O114": 2.003, "O177": 2.056, "O191": 2.089, "O127": 2.101, "O164": 2.132, "O102": 2.242}, "iao_charge": 1.52, "iao_charge_in_the_clean_stack": 1.52}, {"atom": "O148", "bonds_angstrom": {"Hf75": 2.035, "Hf66": 2.076, "Hf92": 2.138}, "bond_angles_degrees": [100.7, 112.9, 142.6], "iao_charge": -0.77, "iao_charge_in_the_clean_stack": -0.78}, {"atom": "Hf65", "bonds_angstrom": {"O190": 1.917, "O144": 2.029, "O125": 2.07, "O187": 2.094, "O177": 2.146, "O183": 2.48}, "iao_charge": 1.55, "iao_charge_in_the_clean_stack": 1.55}, {"atom": "O178", "bonds_angstrom": {"Hf95": 2.133, "Hf62": 2.182, "Hf67": 2.186}, "bond_angles_degrees": [91.8, 99.7, 166.4], "iao_charge": -0.82, "iao_charge_in_the_clean_stack": -0.86}], "distances_across_the_defect_angstrom": {"W20–W17": 3.09, "W20–W6": 3.11, "W17–W6": 3.11}, "broken_bonds_angstrom": {"Hf54–O148": 2.9, "Hf65–O178": 2.98}, "largest_move_of_a_host_atom_angstrom": {"within 5 Å": 0.23, "beyond": 0.26}, "localised_orbitals": [{"eV": 1.41, "spin": "both", "filling": 0.0, "share_on_the_near_atoms": 0.72, "largest_shares": {"W17": 0.27, "W6": 0.16, "W20": 0.13}}, {"eV": 1.46, "spin": "both", "filling": 0.0, "share_on_the_near_atoms": 0.73, "largest_shares": {"W20": 0.24, "W6": 0.19, "W17": 0.1}}], "included_correction_for_periodic_images_eV": 0.0}], "passivated_in_HSE06": [{"charge": "+1", "net_spin_moment_mu_B": 0, "atoms": [{"atom": "Cl211", "bonds_angstrom": {"W20": 2.459, "W6": 2.469, "W17": 2.47}, "bond_angles_degrees": [84.7, 85.0, 85.1], "iao_charge": -0.07}], "new_bonds_angstrom": {"W6–Cl211": 2.47, "W17–Cl211": 2.47, "W20–Cl211": 2.46}, "largest_move_of_a_host_atom_angstrom": {"within 5 Å": 0.11, "beyond": 0.18}, "included_correction_for_periodic_images_eV": 0.04, "near_atoms_angstrom": {"Cl211": [-0.18, -0.13, -0.29], "W20": [-0.2, 1.78, -1.84], "W17": [1.47, -1.09, -1.86], "W6": [-1.87, -1.1, -1.81], "Se18": [3.1, -0.13, -0.19], "Se21": [1.48, 2.72, -0.23], "Se10": [-1.86, 2.7, -0.17], "Hf94": [0.49, 0.98, 3.13], "Se39": [1.45, -2.99, -0.2], "O150": [-0.02, 2.64, 2.22], "Se8": [-0.22, -0.13, -3.47], "Se2": [-3.5, -0.16, -0.14], "Se27": [-1.83, -3.01, -0.16], "O128": [-1.44, 0.19, 3.21], "W32": [3.1, 1.75, -1.87], "O185": [0.56, -1.05, 3.9], "O132": [2.49, 0.58, 3.42]}}, {"charge": "0", "net_spin_moment_mu_B": 1, "atoms": [{"atom": "Cl211", "bonds_angstrom": {"W20": 2.507, "W17": 2.521, "W6": 2.942}, "bond_angles_degrees": [76.4, 76.5, 81.1], "iao_charge": -0.22}, {"atom": "W6", "bonds_angstrom": {"Se28": 2.469, "Se8": 2.49, "Se3": 2.49, "Se2": 2.523, "Se27": 2.525, "Cl211": 2.942}, "iao_charge": 0.32, "iao_charge_in_the_clean_stack": 0.32}, {"atom": "Hf54", "bonds_angstrom": {"O114": 2.003, "O177": 2.055, "O191": 2.089, "O127": 2.103, "O164": 2.137, "O102": 2.246}, "iao_charge": 1.52, "iao_charge_in_the_clean_stack": 1.52}, {"atom": "O148", "bonds_angstrom": {"Hf75": 2.035, "Hf66": 2.08, "Hf92": 2.142}, "bond_angles_degrees": [100.7, 112.7, 141.8], "iao_charge": -0.77, "iao_charge_in_the_clean_stack": -0.78}, {"atom": "Hf65", "bonds_angstrom": {"O190": 1.918, "O144": 2.03, "O125": 2.073, "O187": 2.094, "O177": 2.138, "O183": 2.496}, "iao_charge": 1.55, "iao_charge_in_the_clean_stack": 1.55}, {"atom": "O178", "bonds_angstrom": {"Hf95": 2.135, "Hf62": 2.185, "Hf67": 2.187}, "bond_angles_degrees": [91.7, 99.4, 166.4], "iao_charge": -0.83, "iao_charge_in_the_clean_stack": -0.86}], "new_bonds_angstrom": {"W6–Cl211": 2.94, "W17–Cl211": 2.52, "W20–Cl211": 2.51}, "broken_bonds_angstrom": {"Hf54–O148": 2.86, "Hf65–O178": 2.97}, "largest_move_of_a_host_atom_angstrom": {"within 5 Å": 0.23, "beyond": 0.24}, "hirshfeld_spins": {"W6": 0.68}, "hyperfine_couplings_MHz": [{"atom": "Cl211", "isotope": "Cl-35", "isotropic": 85.4, "principal_values": [74.3, 75.0, 106.8]}, {"atom": "W6", "isotope": "W-183", "isotropic": -2.0, "principal_values": [-41.5, 0.1, 35.4]}, {"atom": "W17", "isotope": "W-183", "isotropic": -5.7, "principal_values": [-9.3, -5.2, -2.5]}, {"atom": "W20", "isotope": "W-183", "isotropic": -3.8, "principal_values": [-6.8, -3.7, -1.0]}], "localised_orbitals": [{"eV": 0.51, "spin": "up", "filling": 1.0, "share_on_the_near_atoms": 0.73, "largest_shares": {"W6": 0.41, "Cl211": 0.1}}], "included_correction_for_periodic_images_eV": 0.0}, {"charge": "−1", "net_spin_moment_mu_B": 0, "atoms": [{"atom": "Cl211", "bonds_angstrom": {"Hf94": 2.418}, "iao_charge": -0.45}], "new_bonds_angstrom": {"Hf94–Cl211": 2.42}, "largest_move_of_a_host_atom_angstrom": {"within 5 Å": 0.34, "beyond": 0.22}, "localised_orbitals": [{"eV": 1.59, "spin": "both", "filling": 0.0, "share_on_the_near_atoms": 0.67, "largest_shares": {"W17": 0.29, "W6": 0.13, "W20": 0.13}}, {"eV": 1.67, "spin": "both", "filling": 0.0, "share_on_the_near_atoms": 0.66, "largest_shares": {"W20": 0.24, "W6": 0.2, "W17": 0.1}}], "included_correction_for_periodic_images_eV": 0.05}, {"charge": "−2", "net_spin_moment_mu_B": 1, "atoms": [{"atom": "Cl211", "bonds_angstrom": {"Hf94": 2.388}, "iao_charge": -0.42}, {"atom": "W17", "bonds_angstrom": {"Se40": 2.49, "Se19": 2.497, "Se8": 2.501, "Se18": 2.521, "Se39": 2.537}, "iao_charge": 0.28, "iao_charge_in_the_clean_stack": 0.31}], "new_bonds_angstrom": {"Hf94–Cl211": 2.39}, "largest_move_of_a_host_atom_angstrom": {"within 5 Å": 0.35, "beyond": 0.26}, "hirshfeld_spins": {"W17": 0.63, "W6": 0.18}, "hyperfine_couplings_MHz": [{"atom": "W17", "isotope": "W-183", "isotropic": -12.7, "principal_values": [-51.4, -3.3, 16.7]}, {"atom": "W20", "isotope": "W-183", "isotropic": -41.5, "principal_values": [-49.0, -43.7, -31.9]}, {"atom": "Se22", "isotope": "Se-77", "isotropic": 14.3, "principal_values": [1.6, 4.3, 37.0]}, {"atom": "W6", "isotope": "W-183", "isotropic": -23.7, "principal_values": [-35.9, -21.7, -13.4]}], "localised_orbitals": [{"eV": 2.13, "spin": "down", "filling": 0.0, "share_on_the_near_atoms": 0.55, "largest_shares": {"W17": 0.22, "W20": 0.12, "W6": 0.1, "W32": 0.05}}], "included_correction_for_periodic_images_eV": 0.14}, {"charge": "−3", "net_spin_moment_mu_B": 0, "atoms": [{"atom": "Cl211", "bonds_angstrom": {"Hf94": 2.372}, "iao_charge": -0.4}, {"atom": "Hf54", "bonds_angstrom": {"O114": 1.99, "O177": 2.055, "O191": 2.085, "O127": 2.097, "O164": 2.115, "O102": 2.229}, "iao_charge": 1.5, "iao_charge_in_the_clean_stack": 1.52}, {"atom": "O148", "bonds_angstrom": {"Hf75": 2.028, "Hf66": 2.066, "Hf92": 2.124}, "bond_angles_degrees": [100.7, 113.0, 145.6], "iao_charge": -0.77, "iao_charge_in_the_clean_stack": -0.78}, {"atom": "Hf65", "bonds_angstrom": {"O190": 1.905, "O144": 2.034, "O125": 2.047, "O187": 2.082, "O177": 2.175, "O183": 2.435}, "iao_charge": 1.53, "iao_charge_in_the_clean_stack": 1.55}, {"atom": "O178", "bonds_angstrom": {"Hf95": 2.128, "Hf62": 2.151, "Hf67": 2.189}, "bond_angles_degrees": [91.8, 99.9, 167.7], "iao_charge": -0.82, "iao_charge_in_the_clean_stack": -0.86}], "new_bonds_angstrom": {"Hf94–Cl211": 2.37}, "broken_bonds_angstrom": {"Hf54–O148": 3.04, "Hf65–O178": 3.06}, "largest_move_of_a_host_atom_angstrom": {"within 5 Å": 0.41, "beyond": 0.64}, "localised_orbitals": [{"eV": 1.54, "spin": "both", "filling": 1.0, "share_on_the_near_atoms": 0.64, "largest_shares": {"W17": 0.29, "W6": 0.12, "W20": 0.1, "W32": 0.06}}], "included_correction_for_periodic_images_eV": 0.3}], "higher_forms_with_the_passivant": {"charge −1": {"r²SCAN": [{"eV_higher": 1.1, "net_spin_moment_mu_B": 0, "new_bonds_angstrom": {"W6–Cl211": 2.56, "W17–Cl211": 2.5, "W20–Cl211": 2.58}}]}, "charge −2": {"r²SCAN": [{"eV_higher": 1.85, "net_spin_moment_mu_B": 1, "new_bonds_angstrom": {"Se2–W20": 2.94, "W20–Cl211": 2.52, "Hf94–Cl211": 2.49}, "broken_bonds_angstrom": {"W20–Se22": 3.97}}]}, "charge −3": {"r²SCAN": [{"eV_higher": 0.04, "net_spin_moment_mu_B": 0, "new_bonds_angstrom": {"Hf94–Cl211": 2.37}, "broken_bonds_angstrom": {"Hf54–O148": 2.98, "Hf65–O178": 2.96}}, {"eV_higher": 1.34, "net_spin_moment_mu_B": 0, "new_bonds_angstrom": {"Se2–W20": 2.81, "W20–Cl211": 2.58, "Hf94–Cl211": 2.47}, "broken_bonds_angstrom": {"W20–Se22": 4.0, "Hf54–O148": 3.07, "Hf65–O178": 3.05}}]}}, "run_times": ["r²SCAN relaxation in our DFT code, 15 runs (209 to 210 atoms): 117 to 1,542 s each on 16 vCPUs (AMD EPYC, Intel Xeon).", "search of the defect's forms with the learned potential PET-MAD, 4 runs (209 to 210 atoms): 91 to 222 s each on 16 vCPUs (AMD EPYC, Intel Xeon).", "r²SCAN single point with a search for lower states in our DFT code, 5 runs (209 to 210 atoms): 281 to 605 s each on 32 vCPUs (AMD EPYC, Intel Xeon).", "r²SCAN rough single points on the proposed forms in our DFT code, 5 runs (209 to 210 atoms): 92 to 446 s each on 16 vCPUs (AMD EPYC, Intel Xeon).", "relaxations with a learned potential, and not DFT, 20 runs (209 to 210 atoms): 4 to 12 s each on one shared H100.", "HSE06 relaxation in our DFT code (210 atoms): 37 s on one H200.", "HSE06 single point with a search for lower states in our DFT code, 2 runs (209 to 210 atoms): 66 to 169 s each on one H200.", "HSE06 relaxation in our DFT code, 10 runs (209 to 210 atoms): 26 to 199 s each on one H100.", "HSE06 relaxation in our DFT code (209 atoms): 843 s on 32 vCPUs (AMD EPYC).", "HSE06 single point with a search for lower states in our DFT code, 2 runs (209 atoms): 2,211 to 2,739 s each on 32 vCPUs (AMD EPYC, Intel Xeon).", "HISS single point with a search for lower states in our DFT code, 7 runs (209 to 210 atoms): 100 to 247 s each on one H100.", "HISS single point with a search for lower states in our DFT code, 2 runs (209 to 210 atoms): 122 to 331 s each on one H200.", "TASK single point with a search for lower states in our DFT code, 7 runs (209 to 210 atoms): 23 to 38 s each on one H100.", "TASK single point with a search for lower states in our DFT code, 2 runs (209 to 210 atoms): 364 to 777 s each on 32 vCPUs (AMD EPYC).", "r²SCAN relaxation in our DFT code, 41 runs (210 atoms): 16 to 62 s each on one H100.", "r²SCAN single point with a search for lower states in our DFT code, 6 runs (210 atoms): 22 to 41 s each on one H100.", "HSE06 single point with a search for lower states in our DFT code, 5 runs (210 atoms): 68 to 95 s each on one H100."]}